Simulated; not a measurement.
{"formula": "Zn4P6ON12", "space_group": "I-43m", "property": "point defect", "of": {"defect": "Zn vacancy"}, "method": {"name": "r²SCAN supercell at one k-point, searched from several starting structures in PBEsol, corrected for its size, and set against HSE06's band edges", "program": "VASP 6.6.1, with our DFT code for the band edges and the permittivity, and pydefect 0.10.1 for the correction", "known_error": "This sort of defect wasn't checked systematically, but donors' levels deeper than 0.1 eV were 0.4 eV from measured ones on average, and anion vacancies' 0.6 eV, and localised holes were up to 0.8 eV too deep; formation energies were 0.5 eV off for Schottky and Frenkel pairs, nearly all in halides, and a like calculation of neutral oxygen vacancies was 0.8 eV off."}, "notes": ["At a charge of 0 or above, the vacancy's holes can bond the anions around it in many ways. So further starting structures brought those anions together, or moved one towards the empty site. The most promising new structures, if any, were also relaxed in r²SCAN, and count where it finds them clearly lower. A still lower one isn't ruled out.", "Each charge's spin was chosen at a k-point that splits degenerate levels, and in PBEsol unless another came close there, so a higher one may be the true one. Only the nearest neighbours are listed, so longer bonds may be left out. HSE06 often makes so wide a gap too narrow, by a few tenths of an eV or, in the widest, by over 2 eV, so levels may lie further from one edge or both than is given, and one just inside the true gap may be missed. The edges' error also passes into the formation energies of charged states, and of those with a shallow or localised carrier.", "The remaining notes are on the crystal's structure and ground state.", "The gap in r²SCAN is typically 20 to 30% too narrow, by our tests."], "caution": "Some of these results are doubtful; see the notes after them.", "structure": {"cell": {"a": 8.023}, "sites": [["Zn", "8c", 0.1483, 0.1483, 0.1483], ["P", "12d", 0.25, 0.5, 0], ["O", "2a", 0, 0, 0], ["N", "24g", 0.1374, 0.1374, 0.4015]], "relaxed_in": "r²SCAN", "starting_structure": "a calculated one from the Materials Project"}, "values": {"host_band_gap_eV": 4.64, "stable_charges": null, "transition_levels": [{"charges": "+2/0", "above_valence_band_eV": null, "below_conduction_band_eV": null}, {"charges": "0/-1", "above_valence_band_eV": null, "below_conduction_band_eV": null}, {"charges": "-1/-2", "above_valence_band_eV": 1.52, "below_conduction_band_eV": 3.12, "kind": "hole localised at the defect"}], "formation_energy_with_fermi_level_at_valence_band_top_eV": {"+2": 4.14, "+1": 5.38, "0": null, "-1": 6.15, "-2": 7.67}, "formation_energy_with_fermi_level_in_mid_gap_eV": 3.03, "growth_for_these_energies": {"chemical_potentials_from_elements_at_0_K_eV": {"Zn": -0.29}, "in_equilibrium_with": ["solid Zn₂PN₃ from the Materials Project", "solid Zn₃(PO₄)₂ from the Materials Project", "solid ZnP₂ from the Materials Project"]}, "unpaired_electrons": {"+2": 0, "0": 2, "-1": 1, "-2": 0}, "capture_of_a_carrier": {"charge_before": -1, "captures": "electron", "zero_phonon_line_eV": 3.12, "relaxation_energy_eV": 0.8, "mean_phonon_energy_meV": 98, "huang_rhys_factor": 8.2, "classical_barrier_to_nonradiative_capture_eV": 1.67, "emission_peak_if_radiative_eV": 2.31, "emission_width_at_300_K_eV": 0.67}}, "ground_state": {"method": "r²SCAN", "program": "our DFT code", "energy_above_hull_meV_per_atom": 0, "magnetic_order": "none"}, "notes_on_the_results": {"notes": ["Charges from +4 to −2 were calculated, in a supercell of 92 atoms whose images lie 11.3 Å apart. There, at one mean-value k-point, away from Γ, VASP relaxed 23 defect structures with PBEsol, and then, with r²SCAN, the best at each charge that the defect held. A relaxation stops, often at its first step in the second functional, once it is predicted to gain under 4 meV more in the first or 8 meV in the second, and that gain is counted. One that runs out of steps may have up to 50 meV left. The size correction (after Kumagai and Oba) uses a static permittivity of 8.6.", "Aligned by the mean electrostatic potential, HSE06's valence-band top lies 0.68 eV below r²SCAN's, and its conduction-band bottom 0.44 eV above r²SCAN's, whose gap is 3.53 eV with the supercell's settings. Unless it is said below, a deep level stays put while those edges move, so its depth changes by that edge's shift.", "The level (0/−1) isn't settled, since if the localised hole comes out too deep, it comes out too near the valence band. At the level (−1/−2) the hole is localised on a single N (one with 2 P neighbours). Its energy is taken from the orbital that it empties, in the distorted cell with that orbital filled, since r²SCAN would spread it out, and moves with the valence-band top from r²SCAN to HSE06.", "At a charge of −2, its 3 nearest N (at first 2.03 Å away) move about 0.05 Å outwards, and its nearest O (at first 2.06 Å away) moves about 0.45 Å outwards. At a charge of 0, with two unpaired electrons, its 3 nearest N (at first 2.03 Å away) move about 0.05 Å outwards, and its nearest O (at first 2.06 Å away) moves about 0.45 Å outwards. At a charge of +2, one N atom nearby moves 2.1 Å, into the empty site, and then has 2 N at 1.32 Å. At a charge of −1 the defect has the localised hole. 54% of its orbital is on one N, with 25% in all on two more N nearby. The first N's 2 bonds to P, of 1.58 Å, lengthen by 0.05 Å.", "By these energies the crystal can't form from N₂ and O₂ at 1000 K and 1 bar (−1.03 eV for N and −1.10 eV for O), so the growth that needs the least of those gases is taken, whether or not it is the best.", "At a charge of −1 the defect can capture an electron from the conduction-band bottom, which frees 3.12 eV. The atoms then move, by 1.2 amu^½ Å in mass-weighted distance, and give 0.80 eV to phonons, so the emission peaks at 2.31 eV. Of that relaxation, 0.23 eV is the correction for the cell's size, mostly for the ions' polarisation beyond it. The motion and its forces are only those within the cell. By the forces that set off that motion, the phonons' mean energy is 98 meV, and so the Huang–Rhys factor is 8.2. That makes the band 0.66 eV wide at half its height in the cold, and 0.67 eV at 300 K. The two states' parabolas cross 1.7 eV up, which is the classical barrier to capture without light. Any error in HSE06's gap passes into these energies. Stiff modes rule the phonons' mean energy, so the Huang–Rhys factor is a lower bound. In our tests in GaN, this method's emission peaks were 0.15 to 0.9 eV too low.", "This method gives each carrier all of its band edge's move from r²SCAN to HSE06, or none of it, though a carrier may really take a part. Carriers that several atoms near the defect share are given none, which may leave the calculated state too low at a charge of +2 and 0. So the energy at a charge of 0 turns on that, and isn't settled. That leaves the list of stable charges and the levels (+2/0) and (0/−1) unsettled.", "By this method a hole also traps itself in the perfect crystal, by perhaps 0.27 eV, so no more than the rest of its depth binds it to the defect.", "These numbers aren't settled, and are only for information. The charges that came out stable are +2, 0, −1 and −2. With the Fermi level at the valence-band top, the formation energy came out at 5.24 eV at a charge of 0. Counted from the valence-band top, the runs put the level (+2/0) at 0.55 eV and the level (0/−1) at 0.91 eV.", "With the Fermi level less than 0.80 eV below the conduction-band bottom its energy is below zero, so it would form until it had pushed the Fermi level back."]}, "run_times": {"this_property": ["Our DFT code, r²SCAN single point (23 atoms, 32 k-points): 6 s on 4 vCPUs (Intel Xeon 6975P-C).", "Our DFT code, HSE06 single point with band energies (23 atoms, 3×3×3 k-mesh, bands at 4 k-points): 37 s on 16 vCPUs (AMD EPYC).", "Our DFT code, r²SCAN single point with band energies (23 atoms, 5×5×5 k-mesh, bands at 4 k-points): 12 s on 4 vCPUs (Intel Xeon 6975P-C).", "Our DFT code, r²SCAN DFPT Γ-point phonons, permittivity and Born charges with their ground state (23 atoms, 32 k-points, further k-points of its own for the field's response): 49 s on 16 vCPUs (AMD EPYC).", "pydefect, finite-size charge corrections, 28 runs: 2 to 3 s each on 4 vCPUs, summing to 65 s.", "Its runs, timed or not, include those on the perfect crystal, and any on an element, but not those behind its hull of competing phases."]}}